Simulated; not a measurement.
{"formula": "Y2MgS3", "space_group": "P-3m1", "property": "band gap", "method": {"name": "HSE06, without phonons or spin–orbit coupling", "program": "dft", "known_error": "In our tests HSE06 closed several narrow gaps, of up to 0.3 eV, and an optical one of 0.75 eV. A zero can also be false where the real crystal has a lower symmetry."}, "notes": ["The calculation keeps the crystal's symmetry, so it could miss a gap that needs orbitals or charges to order, or atoms to pair."], "structure": {"cell": {"a": 3.825, "c": 9.534}, "sites": [["Y", "2d", "1/3", "2/3", 0.3402], ["Mg", "1a", 0, 0, 0], ["S", "1b", 0, 0, 0.5], ["S", "2d", "1/3", "2/3", 0.8481]], "relaxed_in": "r²SCAN", "starting_structure": "a calculated one from the Open Quantum Materials Database"}, "values": {"band_gap_eV": 0.0}, "ground_state": {"method": "r²SCAN", "program": "dft", "energy_above_hull_meV_per_atom": 40, "band_gap_eV": 0.0, "magnetic_order": "none"}, "run_times": {"this_property": ["HSE06 single point with band energies (6 atoms, 144 k-points, bands at 9 k-points): 35 s on 16 vCPUs (AMD EPYC)."]}}